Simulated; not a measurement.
{"formula": "HfOS", "space_group": "P2_13", "property": "Raman spectrum", "method": {"name": "harmonic modes at Γ, from force constants, Born charges and Raman tensors by perturbation theory in r²SCAN, with Placzek's formula for a powder's areas at 532 nm and 300 K, off resonance", "program": "The DFT code, with our own scripts for the modes, their symmetries and their areas", "known_error": "In our tests on 40 insulators, half of 110 measured Raman lines were met within 1.4%, and nine in ten within 7%; the line of largest area was the one that is measured strongest in 8 of 10 crystals (whose spectra we took from memory), and no efficiency was set against a measured one."}, "notes": ["Strongest means of largest area. Widths aren't calculated, and a narrow line may stand taller.", "Only a few kinds of bond are examined in naming a mode's motion, so it may also stretch others.", "The values leave out spin–orbit coupling.", "The remaining notes are on the crystal's structure and ground state.", "The gap in r²SCAN is typically 20 to 30% too narrow, by our tests.", "With spin–orbit coupling a gap in r²SCAN is usually too narrow, so it needn't be nearer the real one than the gap without."], "caution": "Some of these results are doubtful; see the notes after them.", "structure": {"cell": {"a": 5.681}, "sites": [["Hf", "4a", 0.32, 0.32, 0.32], ["O", "4a", 0.9048, 0.9048, 0.9048], ["S", "4a", 0.5812, 0.5812, 0.5812]], "relaxed_in": "r²SCAN", "starting_structure": "a calculated one from the Materials Project"}, "values": {"lines_allowed_by_symmetry": 14, "strongest_line_cm-1": 319, "strongest_line_percent_of_area": 25, "strongest_line_efficiency_1e-9_per_cm_per_sr": 310, "total_efficiency_1e-9_per_cm_per_sr": 1200, "lines": [{"frequency_cm-1": 108, "symmetry": "E", "area_percent_of_strongest": 74, "kinetic_energy_and_motion": "Hf 96%"}, {"frequency_cm-1": 123, "symmetry": "A", "area_percent_of_strongest": 2, "kinetic_energy_and_motion": "Hf 96%"}, {"frequency_cm-1": 133, "symmetry": "T", "area_percent_of_strongest": 4, "kinetic_energy_and_motion": "Hf 97%"}, {"frequency_cm-1": 196, "symmetry": "T", "area_percent_of_strongest": "<1", "kinetic_energy_and_motion": "Hf 78%"}, {"frequency_cm-1": 237, "symmetry": "T", "area_percent_of_strongest": 23, "kinetic_energy_and_motion": "S 45%, O 32%, Hf 24%"}, {"frequency_cm-1": 250, "symmetry": "T", "area_percent_of_strongest": 37, "kinetic_energy_and_motion": "S 84%"}, {"frequency_cm-1": 256, "symmetry": "A", "area_percent_of_strongest": 71, "kinetic_energy_and_motion": "O 51%, S 46%"}, {"frequency_cm-1": 259, "symmetry": "E", "area_percent_of_strongest": "<1", "kinetic_energy_and_motion": "S 96%"}, {"frequency_cm-1": 280, "symmetry": "T", "area_percent_of_strongest": 4, "kinetic_energy_and_motion": "S 88%"}, {"frequency_cm-1": 319, "symmetry": "A", "area_percent_of_strongest": 100, "kinetic_energy_and_motion": "S 51%, O 49%"}, {"frequency_cm-1": 366, "symmetry": "T", "area_percent_of_strongest": 2, "kinetic_energy_and_motion": "O 50%, S 48%"}, {"frequency_cm-1": 515, "symmetry": "E", "area_percent_of_strongest": 58, "kinetic_energy_and_motion": "O 93%; stretches Hf–O"}, {"frequency_cm-1": 525, "symmetry": "T", "area_percent_of_strongest": "<1", "kinetic_energy_and_motion": "O 93%; stretches Hf–O"}, {"frequency_cm-1": 597, "symmetry": "T", "area_percent_of_strongest": 16, "kinetic_energy_and_motion": "O 92%; stretches Hf–O"}], "optical_modes_by_where_symmetry_allows_them": {"Raman": "3A + 3E", "Raman and infrared": "8T"}, "mean_electronic_permittivity": 6.52}, "ground_state": {"method": "r²SCAN", "program": "dft", "energy_above_hull_meV_per_atom": 0, "magnetic_order": "none"}, "notes_on_the_results": {"notes": ["The line at 108 cm⁻¹ is 74% as strong as the strongest, so the calculation's error could make them change places.", "In the vibration at 319 cm⁻¹, with the largest move of an atom taken as 0.1 Å, the first-order changes of length include 0.00 to +0.07 Å for Hf–S (2.57 to 2.71 Å long, and changing most at 2.57).", "Polar modes are given at their transverse frequencies, with only the Raman area that is scattered within about 15 cm⁻¹ of those. Their longitudinal and oblique waves scatter at other frequencies, up to 633 cm⁻¹, and are left out of the lines, the total and the shares.", "A separate calculation of its harmonic spectrum, by frozen waves, found no imaginary mode at its own wavevectors.", "The remaining notes are on the crystal's structure and ground state.", "Learned potentials relaxed some other structures of this formula and put them higher, and DFT didn't calculate them, so one may still be lower."]}, "run_times": {"this_property": ["r²SCAN DFPT Γ-point phonons, permittivity and Born charges with their ground state (12 atoms, 54 k-points, further k-points of its own for the field's response): 19 s on 16 vCPUs (AMD EPYC).", "r²SCAN DFPT Raman tensors and χ⁽²⁾ with their ground state (12 atoms, 3×3×3 k-mesh, further k-points of its own for the field's response): 23 s on 16 vCPUs (AMD EPYC).", "Together these used 11 vCPU-minutes."]}}